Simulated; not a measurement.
{"formula": "LaYZn2As2O2", "space_group": "P4mm", "property": "effective masses", "method": {"name": "r²SCAN without spin–orbit coupling or phonons, as the bare bands' conductivity masses, averaged over each edge's carriers at 300 K", "program": "The DFT code and BoltzTraP2 26.3.1", "known_error": "In our tests against HSE06 with spin–orbit coupling, r²SCAN's mean masses were 8% off for the electrons of 12 semiconductors and 13% off for the holes of nine, which were mostly too light."}, "notes": ["A carrier's mass is the harmonic mean over directions.", "The distance to the next band is the least at one k-point, among the states within 0.1 eV of the edge.", "The remaining notes are on the crystal's structure and ground state.", "The gap in r²SCAN is typically 20 to 30% too narrow, by our tests."], "values": {"electron_mass_mₑ": 0.27, "electron_masses_by_direction_mₑ": {"in the ab plane": 0.2, "along c": 1.4}, "electron_density_of_states_mass_mₑ": 0.35, "effective_density_of_conduction_states_at_300_K_per_cm3": 5.3e+18, "conduction_bottom_at": "Γ", "distance_to_the_next_conduction_band_eV": 0.35, "hole_mass_mₑ": 0.41, "hole_masses_by_direction_mₑ": {"in the ab plane": 0.3, "along c": 1.8}, "hole_density_of_states_mass_mₑ": 1.8, "effective_density_of_valence_states_at_300_K_per_cm3": 6.3e+19, "valence_top_at": "Γ", "distance_to_the_next_valence_band_eV": 0.0}, "structure": {"cell": {"a": 4.014, "c": 9.005}, "sites": [["La", "1a", 0, 0, 0], ["Y", "1b", 0.5, 0.5, 0.2555], ["Zn", "2c", 0.5, 0, 0.6294], ["As", "1a", 0, 0, 0.456], ["As", "1b", 0.5, 0.5, 0.8042], ["O", "2c", 0.5, 0, 0.1415]], "relaxed_in": "r²SCAN", "starting_structure": "a calculated one from the Open Quantum Materials Database"}, "ground_state": {"method": "r²SCAN", "program": "dft", "energy_above_hull_meV_per_atom": 10, "magnetic_order": "none"}, "notes_on_the_results": {"notes": ["Two bands meet at the valence top."]}, "run_times": {"this_property": ["r²SCAN single point with band energies, 3 runs (8 atoms, 64 k-points): from 11 s (bands at 1 k-point) to 24 s (bands at 144 k-points) on 4 vCPUs (AMD EPYC), summing to 51 s.", "r²SCAN single point with band energies, 4 runs (8 atoms, 64 k-points): from 8 s (bands at 249 k-points) to 14 s (bands at 320 k-points) on 16 vCPUs (AMD EPYC), summing to 45 s.", "BoltzTraP2, band interpolation and Boltzmann transport (8 atoms, 5 bands, 663 irreducible k-points): 21 s on 4 vCPUs (AMD EPYC).", "Together these used 17 vCPU-minutes."]}}